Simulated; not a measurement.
{"formula": "Ca2BiIrO6", "space_group": "P2_1/c", "property": "Mössbauer parameters", "of": {"nucleus": "193Ir"}, "method": {"name": "r²SCAN", "program": "dft", "known_error": "These runs use the DFT code's usual PAW data, as the ground state did."}, "notes": ["The hyperfine field rests on the calculated magnetic order, leaves out its orbital and dipolar parts, which can be as large, and isn't given as a value. It has hardly been tested at this nucleus, and may be several times off.", "Spin–orbit coupling is left out, which can move the gradients at and beside Bi and Ir. In our tests it moved some heavy elements' by next to nothing, and Bi's in Bi₂Se₃ by over half.", "The gradients are those of the magnetic state, whose order, uneven filling of the orbitals or slight distortion can give a site a gradient or an asymmetry that the structure's symmetry forbids.", "The gradient at Ir depends on how its open d shell is filled, which spin–orbit coupling, left out here, can change. In our tests on four salts of Fe with nearly degenerate d orbitals, the splittings were mostly 1.6 to 3 times too large.", "Where the asymmetry is near 1, the signs and Vzz's axis say little.", "The remaining notes are on the crystal's structure and ground state.", "Without a U, r²SCAN can turn an insulating oxide or halide with moments into a metal.", "The magnetic orders were compared without spin–orbit coupling, which is strong on Ir, and can change which is lowest.", "r²SCAN can give a metal moments that are too large, or that the real one lacks, and can choose the wrong order."], "structure": {"cell": {"a": 5.566, "b": 5.902, "c": 9.721, "beta": 124.22}, "sites": [["Ca", "4e", 0.2705, 0.0628, 0.7479], ["Bi", "2a", 0, 0, 0], ["Ir", "2d", 0.5, 0, 0.5], ["O", "4e", 0.1507, 0.0585, 0.276], ["O", "4e", 0.2714, 0.6793, 0.0586], ["O", "4e", 0.4042, 0.218, 0.0753]], "relaxed_in": "r²SCAN", "starting_structure": "a calculated one from the Alexandria database"}, "values": {"sites": {"Ir": {"isomer_shift_mm_per_s": -0.35, "quadrupole_splitting_mm_per_s": 2.8, "Vzz_1e21_V_per_m2": 15.7, "asymmetry": 1.0, "contact_hyperfine_field_T": null}}}, "ground_state": {"method": "r²SCAN", "program": "dft", "energy_above_hull_meV_per_atom": 75, "magnetic_order": "antiferromagnetic"}, "notes_on_the_results": {"notes": ["The parameters are for atoms at rest. Velocities are for the γ ray of 73 keV. The splitting has the sign of eQVzz, for the ground level's tabulated quadrupole moment Q of +751 mb (Stone, IAEA, INDC(NDS)-0833, 2021).", "At Ir the asymmetry is so near 1 that the quadrupole splitting and Vzz have no sign.", "At Ir the calculation gives a contact hyperfine field of size 50.4 T.", "By Löwdin's projections in the DFT code, Ir's d orbitals hold 6.80 electrons, and dxy + dx²−y² − (dxz + dyz)/2 − dz² is +0.25, with z along the axis of Vzz. These counts move charge from anions to cations, so they compare only between sites with like neighbours, and to about 0.03 electron. A positive imbalance makes Vzz more positive, but uneven p orbitals, which aren't counted, often outweigh it.", "The isomer shift is against Ir metal, from the density at the nucleus by a straight line that is fitted to the measured shifts of 7 sites. So few sites make the known error itself unsure, and five of them are complex ions, which we calculated in salts of our own choice."]}, "run_times": {"this_property": ["r²SCAN single point with electric field gradients (20 atoms, 720 k-points, spin-polarised): 3.7 min on 16 vCPUs (Intel Xeon).", "r²SCAN single point with electric field gradients on a coarser k-mesh as a check (20 atoms, 350 k-points, spin-polarised): 9.0 min on 16 vCPUs (Intel Xeon).", "r²SCAN single point (20 atoms, 350 k-points, spin-polarised): 2.6 min on 16 vCPUs (AMD EPYC).", "Together these used 4.1 vCPU-hours."]}}